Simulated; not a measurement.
{"formula": "Pd7Au3In", "space_group": "P1", "property": "orbital make-up of the electronic states", "method": {"name": "r²SCAN, with Löwdin's projections of the states", "program": "our DFT code", "known_error": "In our tests on 61 crystals, our DFT code and VASP agreed within 0.05 eV on a centre and 1 point on a share nine times in ten, but another choice of orbitals often changes a share by 10 to 60% of itself, and typically moves a centre by 0.1 eV, or by 0.3 for an early metal's d and 0.7 for a metal's p."}, "notes": ["Our DFT code projects the states on free atoms' orbitals, made orthogonal by Löwdin's method, and our own script averages over energy, so counts and shares are approximate.", "A shell's centre is the mean energy of the middle 80% of its filled states, over all its element's atoms, and its marks are the means around their 10% and 90% points. Its count includes its share of the bonds, so a formally empty shell has one too.", "Energies are from the Fermi level, and states are counted down to −12 eV, or −17 for In 5s and In 5p. A shell may have gaps between its marks, so its centre is a mean and needn't be a level. Weight in a distant band can pull a mark far out, and the centre too.", "Densities of states are of both spins, and are converged to about 5%, except beside narrow peaks and in dips. Those at the Fermi level are averaged over about 0.1 eV, so beside a steep edge they take in its tail.", "The rest of the states lies in shells that aren't named, such as most elements' outer s, or in no orbital, as between the atoms. Most metals' empty p shells aren't projected on, so their neighbours' counts and shares take in part of that weight.", "These states are calculated without spin–orbit coupling, which would split Au 5d and In 5p."], "structure": {"cell": {"a": 4.885, "b": 4.918, "c": 7.465, "alpha": 89.98, "beta": 95.97, "gamma": 99.77}, "sites": [["Pd", "1a", 0, 0, 0], ["Pd", "1a", 0.0852, 0.1823, 0.3657], ["Pd", "1a", 0.268, 0.5444, 0.0923], ["Pd", "1a", 0.3572, 0.727, 0.4587], ["Pd", "1a", 0.6264, 0.2733, 0.5472], ["Pd", "1a", 0.7231, 0.4553, 0.9109], ["Pd", "1a", 0.9045, 0.818, 0.6371], ["Au", "1a", 0.4589, 0.9095, 0.8199], ["Au", "1a", 0.539, 0.0916, 0.1856], ["Au", "1a", 0.817, 0.6374, 0.2761], ["In", "1a", 0.167, 0.3622, 0.7261]], "relaxed_in": "r²SCAN", "starting_structure": "a calculated one from the Alexandria database"}, "values": {"filled_shells": {"Pd 4d": {"electrons_per_atom": 9.4, "centre_eV": -2.22, "lower_mark_eV": -4.6, "upper_mark_eV": -0.5}, "Au 5d": {"electrons_per_atom": 9.7, "centre_eV": -4.08, "lower_mark_eV": -5.5, "upper_mark_eV": -1.4}, "In 5s": {"electrons_per_atom": 1.1, "centre_eV": -6.39, "lower_mark_eV": -7.9, "upper_mark_eV": -1.9}, "In 5p": {"electrons_per_atom": 2.0, "centre_eV": -3.74, "lower_mark_eV": -5.9, "upper_mark_eV": -1.1}}, "states_at_the_fermi_level_per_eV_per_atom": 0.42, "mean_states_per_eV_per_atom_in_ranges_from_the_fermi_level": {"−1.5 to 0 eV": 1.61, "−0.3 to 0 eV": 1.03, "0 to 0.3 eV": 0.33, "0 to 1.5 eV": 0.3}, "shares_at_the_fermi_level_percent": {"Pd 4d": 70, "Au 5d": 8, "In 5p": 5, "In 5s": 2, "the rest": 16}, "states_at_the_fermi_level_per_eV_per_atom_of_its_element": {"Pd 4d": 0.46, "Au 5d": 0.12, "In 5s": 0.082, "In 5p": 0.22}}, "ground_state": {"method": "r²SCAN", "program": "our DFT code", "energy_above_hull_meV_per_atom": 6, "magnetic_order": "none"}, "notes_on_the_results": {"notes": ["Within 1.5 eV of the Fermi level the density of states, per eV and atom and averaged over about 0.1 eV, is highest (1.85) at −0.60 eV. Within 1.5 eV of the Fermi level it is lowest (0.27) at +0.85 eV."]}, "run_times": {"this_property": ["Our DFT code, r²SCAN single point with density of states (11 atoms, 320 k-points, 1,764-point k-mesh for the density of states): 2.6 min on 16 vCPUs (AMD EPYC)."]}}